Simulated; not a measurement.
{"formula": "In2AlAsSe3", "space_group": "Cm", "property": "second-order optical susceptibility", "method": {"name": "r²SCAN perturbation theory to third order, for the electrons at low frequency with the ions held, on the structure from r²SCAN+rVV10", "program": "The DFT code, with our own scripts for the figures over directions", "known_error": "In our tests on CdTe, ZnGeP₂, GaAs and ZnO, whose gaps in r²SCAN are under 1.5 eV, the largest entries were 1.2, 1.2, 1.35 and 3.2 times those measured with infrared light (ZnO's by Zu et al., arXiv:2304.14532), and a smaller entry was far rougher."}, "notes": ["The response has local fields but no excitons, and keeps r²SCAN's own gap, which is about 0.9 eV on its k-mesh, though a mesh can miss the band edges.", "d is half of χ⁽²⁾, in Voigt's notation with x along a, y along b and z normal to both. Symmetry, and Kleinman's at low frequency, gives the entries that aren't listed, and all change sign in the inverted crystal.", "A powder's d is Kurtz and Perry's root mean square over orientations, which ignores phase matching. The largest d is a size, without its sign."], "caution": "The crystal's structure or ground state is in some doubt; see the notes after the results.", "values": {"powder_d_pm_per_V": 43.2, "largest_d_with_pump_and_harmonic_polarised_alike_pm_per_V": 67.6, "light_polarised_for_that_d": "at θ = 52° from z and φ = 82° from x", "d_pm_per_V": {"d32": 54.2, "d11": -44.4, "d31": -24.6, "d13": 23.1, "d33": 14.4, "d12": 4.98}, "refractive_indices_for_light_polarised": {"at θ = 70° from z and φ = 0° from x": 2.667, "along b": 2.7, "at θ = 20° from z and φ = 180° from x": 2.744}, "miller_ratio_pm_per_V": 0.172}, "structure": {"cell": {"a": 13.566, "b": 4.05, "c": 7.021, "beta": 99.1}, "sites": [["In", "2a", 0, 0, 0], ["In", "2a", 0.2593, 0, 0.727], ["Al", "2a", 0.4927, 0, 0.4939], ["As", "2a", 0.0625, 0, 0.6678], ["Se", "2a", 0.3204, 0, 0.4061], ["Se", "2a", 0.5778, 0, 0.211], ["Se", "2a", 0.8061, 0, 0.9679]], "relaxed_in": "r²SCAN+rVV10", "starting_structure": "a calculated one, made by putting other elements into a structure from the Materials Project or the Crystallography Open Database and relaxing it with the learned potential PET-OMat"}, "ground_state": {"method": "r²SCAN+rVV10", "program": "dft", "energy_above_hull_meV_per_atom": 34, "magnetic_order": "none"}, "notes_on_the_results": {"notes": ["Miller's ratio is the powder's d over the cube of the mean linear susceptibility. The run bounds its own numerical error at 0.22 pm/V in an entry of d.", "The remaining notes are on the crystal's structure and ground state.", "At its size, the gap in r²SCAN+rVV10 is typically 20 to 40% too narrow, by our tests, and can be under half the real one."]}, "run_times": {"this_property": ["r²SCAN DFPT Raman tensors and χ⁽²⁾ with their ground state (7 atoms, 144 k-points, 1,008-point k-mesh for the density and further k-points of its own for the field's response): 12 min on 16 vCPUs (Intel Xeon)."]}}